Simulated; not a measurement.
{"formula": "ScRh2P2", "space_group": "I4/mmm", "property": "electric field gradients and quadrupole couplings", "method": {"name": "r²SCAN", "program": "dft", "known_error": "In our tests on 74 crystals, 83 quadrupole couplings of various elements lay typically 10% from the measured ones, and within 25% four times in five, though small ones can be far off."}, "notes": ["The gradients are for atoms at rest. Vzz is the tensor's principal value of largest size. A coupling is the size of eQVzz/h, for the isotope's tabulated quadrupole moment Q (Stone, IAEA, INDC(NDS)-0833, 2021)."], "caution": "Some of these results are doubtful; see the notes after them.", "values": {"sites": {"Sc": {"Vzz_1e21_V_per_m2": -0.74, "asymmetry": 0.0, "Vzz_axis": "along c", "isotope": "45Sc", "quadrupole_coupling_size_MHz": 3.92, "highest_NQR_line_MHz": 0.84}, "Rh": {"Vzz_1e21_V_per_m2": -0.22, "asymmetry": 0.0}, "P": {"Vzz_1e21_V_per_m2": 2.14, "asymmetry": 0.0}}}, "structure": {"cell": {"a": 3.905, "c": 9.582}, "sites": [["Sc", "2a", 0, 0, 0], ["Rh", "4d", 0, 0.5, 0.25], ["P", "4e", 0, 0, 0.3887]], "relaxed_in": "r²SCAN", "starting_structure": "a calculated one from the Alexandria database"}, "ground_state": {"method": "r²SCAN", "program": "dft", "energy_above_hull_meV_per_atom": 102, "magnetic_order": "none"}, "notes_on_the_results": {"notes": ["At Rh and P, a coarser mesh of k-points may change the gradient by up to a quarter, or by 0.04 × 10²¹ V/m² where it is small."]}, "run_times": {"this_property": ["r²SCAN single point with electric field gradients, 2 runs (5 atoms): 19 s (3,087 k-points) and 35 s (5,400 k-points) on 4 vCPUs (Intel Xeon)."]}}